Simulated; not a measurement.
{"formula": "CaMg2Pd", "space_group": "Cmcm", "property": "optical response and colour of a metal", "method": {"name": "r²SCAN", "program": "dft", "known_error": "In our tests on 21 metals, its reflectance near 633 nm missed the measured one by 4 percentage points in the median, but by 19 to 28 in copper, TiN and AuAl₂, and in an earlier test by 38 in VN."}, "notes": ["The spectrum is that of independent particles, without local fields or spin–orbit coupling. The free electrons' damping isn't calculated, but taken as 0.1 eV. The transitions between bands are smeared by 0.1 eV, and their lifetimes, which would smooth peaks and dips, are left out.", "A reflectance is a flat surface's at normal incidence, and the colour is that of its mirror reflection in daylight. They and ε are means over polarisations. The film is free-standing and has that mean ε, and the sunlight is AM1.5G. The sphere is far smaller than the wavelength, and a value for a range is a mean over photon energy.", "The lowest plasmon is taken as the first energy at which ε₁ rises through zero with an ε₂ under 2, or under 5 if that zero is sharp. The strongest peak of energy loss can lie far higher. Over 8 eV ε₁ often grazes zero, so the plasmon can be many eV wide, and another zero could have counted. Its energy hasn't been tested against measurement."], "structure": {"cell": {"a": 4.258, "b": 10.631, "c": 8.154}, "sites": [["Ca", "4c", 0, 0.0572, 0.25], ["Mg", "8f", 0, 0.3434, 0.0579], ["Pd", "4c", 0, 0.7701, 0.25]], "relaxed_in": "r²SCAN", "starting_structure": "a calculated one, made by putting other elements into a structure from the Materials Project or the Crystallography Open Database and relaxing it with the learned potential PET-OMat"}, "values": {"unscreened_plasma_energy_of_free_electrons_eV": 5.37, "least_unscreened_plasma_energy_over_polarisations_eV": 4.65, "polarisation_of_plasmon_and_onset": "along c", "lowest_plasmon_eV": 9.02, "interband_onset_eV": null, "reflectance_percent": {"450 nm": 55, "550 nm": 73, "633 nm": 79, "650 nm": 80}, "permittivity_at_633_nm": {"ε1": -13, "ε2": 6.8}, "interband_ε2": {"0.5 eV": 73, "0.75 eV": 46, "1 eV": 29, "1.25 eV": 23, "1.5 eV": 13, "2 eV": 6.2, "3 eV": 5.6, "5 eV": 2.8}, "plasmonic_quality_−ε1/ε2_at_633_nm": 1.9, "colour_CIELAB": {"L*": 88, "a*": -1, "b*": 13, "C*": 13}, "sunlight_absorbed_by_an_opaque_piece_percent": 24, "daylight_through_a_10_nm_film_percent": 46, "width_of_hyperbolic_range_eV": 0.0, "absorption_of_a_small_sphere_in_water_um2_per_um3": {"400 to 700 nm": 34, "700 to 1350 nm": 3.1}, "mean_interband_ε2_from_800_to_2500_nm": 33}, "ground_state": {"method": "r²SCAN", "program": "dft", "energy_above_hull_meV_per_atom": 0, "magnetic_order": "none"}, "notes_on_the_results": {"notes": ["The free electrons' plasma energy is 5.37 eV (5.1 along a, 4.6 along b and 6.2 along c). The plasmon is given for light polarised along c, where the crystal conducts best. With the transitions between bands, the lowest plasmon lies at 9.02 eV, where that polarisation's ε₁ rises through zero and ε₂, with the free electrons' part, is 0.90.", "For light polarised along c, the ε₂ of the transitions between bands is already over 1 at 0.3 eV, the lowest energy that is looked at, so no onset is given. A clear window, in which it stays under 1 just above the plasmon, is looked for only where the plasmon lies under 5 eV.", "At 633 nm, by axis, ε is −14 + 7.4i along a, −11 + 8.7i along b and −13 + 4.2i along c. Depending on the polarisation, it reflects 80% along a, 72% along b and 85% along c, a contrast of 14 points by the unrounded values.", "The absorption of a small sphere of it in water has no strong, clear peak between 0.5 and 5 eV, but rises to 111 μm² per μm³ by 5 eV. The sphere's plasmon needs ε₁ near −3.5 and a small ε₂."]}, "run_times": {"this_property": ["r²SCAN single point with independent-particle optics (8 atoms, 320 k-points, 80-point k-mesh for the optics, 123 bands, k·p interpolation between the k-points): 77 s on 4 vCPUs (AMD EPYC)."]}}